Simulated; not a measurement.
{"formula": "FeNi4Al5", "space_group": "P4/mmm", "property": "orbital make-up of the electronic states", "method": {"name": "r²SCAN, with Löwdin's projections of the states", "program": "our DFT code", "known_error": "In our tests on 61 crystals, our DFT code and VASP agreed within 0.05 eV on a centre and 1 point on a share nine times in ten, but another choice of orbitals often changes a share by 10 to 60% of itself, and typically moves a centre by 0.1 eV, or by 0.3 for an early metal's d and 0.7 for a metal's p."}, "notes": ["Our DFT code projects the states on free atoms' orbitals, made orthogonal by Löwdin's method, and our own script averages over energy, so counts and shares are approximate.", "A shell's centre is the mean energy of the middle 80% of its filled states, over all its element's atoms, and its marks are the means around their 10% and 90% points. Its count includes its share of the bonds, so a formally empty shell has one too.", "Energies are from the Fermi level, and states are counted down to −12 eV, or −17 for Al 3p. A shell may have gaps between its marks, so its centre is a mean and needn't be a level. Weight in a distant band can pull a mark far out, and the centre too.", "Densities of states are of both spins, and are converged to about 5%, except beside narrow peaks and in dips. Those at the Fermi level are averaged over about 0.1 eV, so beside a steep edge they take in its tail.", "The rest of the states lies in shells that aren't named, such as most elements' outer s, or in no orbital, as between the atoms. Most metals' empty p shells aren't projected on, so their neighbours' counts and shares take in part of that weight.", "The remaining notes are on the crystal's structure and ground state.", "r²SCAN puts the magnetic metals Cr, Fe and Co too low in energy beside many of their compounds, so one that has been made can seem unstable, most of all where that element is among its competing phases.", "r²SCAN can give a metal moments that are too large, or that the real one lacks, and can choose the wrong order."], "caution": "The crystal's structure or ground state is in some doubt; see the notes after the results.", "values": {"filled_shells": {"Fe 3d": {"electrons_per_atom": 6.9, "centre_eV": -2.48, "lower_mark_eV": -4.4, "upper_mark_eV": -0.7}, "Ni 3d": {"electrons_per_atom": 9.0, "centre_eV": -2.43, "lower_mark_eV": -4.1, "upper_mark_eV": -1.1}, "Al 3p": {"electrons_per_atom": 2.4, "centre_eV": -4.5, "lower_mark_eV": -8.4, "upper_mark_eV": -1.3}}, "states_at_the_fermi_level_per_eV_per_atom": 0.4, "mean_states_per_eV_per_atom_in_ranges_from_the_fermi_level": {"−1.5 to 0 eV": 0.56, "−0.3 to 0 eV": 0.48, "0 to 0.3 eV": 0.41, "0 to 1.5 eV": 0.33}, "shares_at_the_fermi_level_percent": {"Ni 3d": 42, "Al 3p": 25, "Fe 3d": 20, "the rest": 13}, "states_at_the_fermi_level_per_eV_per_atom_of_its_element": {"Fe 3d": 0.8, "Ni 3d": 0.43, "Al 3p": 0.2}}, "structure": {"cell": {"a": 2.851, "c": 14.664}, "sites": [["Fe", "1a", 0, 0, 0], ["Ni", "2g", 0, 0, 0.2053], ["Ni", "2g", 0, 0, 0.4015], ["Al", "1d", 0.5, 0.5, 0.5], ["Al", "2h", 0.5, 0.5, 0.1067], ["Al", "2h", 0.5, 0.5, 0.3038]], "relaxed_in": "r²SCAN", "starting_structure": "a calculated one from the Alexandria database"}, "ground_state": {"method": "r²SCAN", "program": "our DFT code", "energy_above_hull_meV_per_atom": 23, "magnetic_order": "antiferromagnetic"}, "notes_on_the_results": {"notes": ["Within 1.5 eV of the Fermi level the density of states, per eV and atom and averaged over about 0.1 eV, is highest (0.71) at −0.50 eV. Within 1.5 eV of the Fermi level it is lowest (0.19) at +1.45 eV.", "The remaining notes are on the crystal's structure and ground state.", "In its magnetic order, a distortion strains the crystal by up to 1.4%, which is averaged out in the structure that is given."]}, "run_times": {"this_property": ["Our DFT code, r²SCAN single point with density of states (20 atoms, 468 k-points, 3,312-point k-mesh for the density of states, spin-polarised): 3.9 min on 16 vCPUs (AMD EPYC)."]}}